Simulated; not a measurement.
{"material": "amorphous Ge₃₈As₂₃Te₃₉", "nominal_atomic_percent": {"As": 23.0, "Ge": 38.0, "Te": 39.0}, "how_its_cells_were_made": "A learned potential (a NEP) cooled 6 melts of about 100 atoms (starting temperature 1200 K) at 0.7 K/ps, under 0.3 GPa, and another, PET-MAD, annealed them. VASP, in r²SCAN+rVV10 without spin, then relaxed each glass's atoms and volume at 0 K. The melts were cooled under a load, which was chosen to bring six trial glasses near their measured densities. So fast a quench leaves more disorder than a real glass has, and the composition may really crystallise or unmix.", "cell": "Number 4 of 6. One cell's values scatter about the glass's.", "atoms_in_the_cell": {"As": 24, "Ge": 39, "Te": 40}, "structure": {"method": "A learned potential's quench, last relaxed in r²SCAN+rVV10 by our DFT code.", "cubic_cell_side_angstrom": 14.484, "positions_angstrom": {"As": [[5.8, 13.06, 13.71], [12.71, 1.17, 10.11], [11.46, 13.69, 12.35], [7.75, 8.24, 3.17], [6.72, 9.94, 4.62], [13.92, 4.61, 12.56], [5.36, 10.64, 1.77], [2.68, 13.39, 0.34], [1.61, 7.94, 13.54], [2.56, 11.05, 14.02], [13.76, 13.77, 13.14], [2.64, 5.93, 0.02], [1.11, 8.79, 5.66], [4.62, 6.23, 13.0], [9.57, 9.69, 2.22], [13.97, 1.59, 12.18], [8.08, 12.01, 13.81], [3.29, 7.83, 11.63], [5.02, 10.65, 13.79], [4.84, 13.12, 1.56], [2.88, 5.69, 10.49], [9.9, 8.17, 0.18], [1.04, 13.54, 2.23], [3.02, 10.32, 5.18]], "Ge": [[13.8, 7.06, 13.03], [9.97, 13.54, 14.35], [13.0, 2.11, 6.71], [10.44, 2.41, 1.78], [11.34, 7.79, 4.86], [13.99, 9.7, 3.98], [1.91, 4.61, 12.55], [8.87, 4.08, 10.33], [7.31, 5.9, 7.62], [10.42, 1.39, 4.15], [12.31, 12.0, 10.7], [7.39, 4.81, 3.2], [8.06, 7.91, 11.18], [12.37, 8.07, 0.47], [6.35, 0.64, 3.53], [0.13, 11.19, 2.11], [8.07, 10.11, 6.77], [5.06, 1.44, 1.45], [1.74, 6.65, 4.4], [13.93, 2.93, 8.89], [13.88, 13.54, 9.56], [13.45, 5.02, 10.15], [12.38, 8.14, 11.27], [5.95, 2.04, 10.54], [4.77, 8.57, 5.19], [12.88, 7.78, 2.87], [14.41, 3.38, 3.75], [11.31, 6.32, 9.68], [2.86, 2.07, 5.28], [7.69, 4.76, 13.93], [7.76, 11.32, 1.64], [8.94, 1.62, 7.75], [13.51, 14.47, 1.0], [5.75, 0.03, 7.5], [12.62, 9.55, 7.73], [7.7, 12.63, 10.17], [0.56, 10.1, 8.35], [5.88, 9.91, 8.06], [1.68, 1.22, 11.19]], "Te": [[11.8, 10.47, 5.32], [6.36, 10.18, 10.62], [5.78, 2.61, 7.92], [2.02, 2.44, 8.89], [14.39, 12.49, 7.24], [11.4, 13.43, 2.15], [7.95, 12.99, 7.41], [2.3, 9.8, 1.86], [11.83, 3.7, 4.9], [8.22, 13.16, 3.52], [5.17, 13.8, 9.99], [12.86, 10.62, 0.21], [8.72, 1.47, 10.57], [1.8, 13.17, 10.61], [14.17, 10.15, 11.07], [10.22, 9.51, 12.35], [0.24, 6.07, 2.29], [12.63, 6.92, 6.95], [0.8, 6.69, 9.31], [5.63, 4.06, 1.23], [4.21, 6.71, 3.49], [4.85, 7.51, 7.61], [3.17, 2.32, 12.99], [9.58, 4.94, 1.51], [10.62, 10.89, 9.1], [3.61, 11.24, 7.65], [8.89, 7.92, 8.51], [13.03, 2.56, 1.01], [8.98, 6.74, 4.97], [6.5, 5.2, 10.21], [0.31, 0.93, 5.15], [1.33, 4.61, 5.94], [2.66, 2.11, 2.54], [8.86, 1.42, 14.41], [11.3, 0.19, 7.15], [6.69, 7.32, 14.16], [10.04, 4.17, 8.0], [7.89, 2.55, 4.71], [4.53, 13.97, 5.2], [10.23, 5.41, 12.11]]}}, "density": {"method": "The volume that VASP's r²SCAN+rVV10 gave after the learned potential's quench.", "known_error": "It was about 4% under the measured density in 32 chalcogenide glasses and films.", "g_per_cm3": 5.32}, "thermal_conductivity": {"method": "Calculated by the harmonic theory of Allen and Feldman, in r²SCAN+rVV10 without spin, by our plane-wave PAW DFT code. That relaxed the cell's atoms again at its volume, to 0.003 eV/Å, and found its force constants by perturbation theory, at 300 eV and Γ. They were interpolated to 4×4×4 wavevectors, with the long-ranged forces of the Born charges. A mode's diffusivity sums its couplings to the others by the heat flux, and we gave that sum's delta function a Gaussian's standard deviation of 0.37 meV, which is four spacings of the lower half of the modes. The modes have Bose–Einstein statistics, and the structure is frozen at every temperature. Anharmonicity, the long free paths of sound waves, any electrons' heat and a film's interfaces are left out.", "known_error": "It usually reads low, and it failed its check on changes. For about 35 chalcogenide glasses and films at room temperature, it gave a median of about 0.75 of the measured value, and 0.6 to 1.15 for eight in ten. Most bulk selenides read about 0.7, as did Ge₂Sb₂Te₅, the best-measured film, while one laboratory's films and two Te-rich glasses mostly read high. It followed the changes among bulk Ge–Ga–Se glasses, but among like tellurides it did worse than assuming none. Other temperatures are unchecked, and many such glasses soften or crystallise below 600 K.", "at_300_k_w_per_m_k": 0.156, "along_x_y_and_z_at_300_k_w_per_m_k": [0.169, 0.148, 0.151], "by_temperature_w_per_m_k": {"100 K": 0.143, "150 K": 0.151, "200 K": 0.154, "250 K": 0.155, "300 K": 0.156, "400 K": 0.157, "500 K": 0.157, "600 K": 0.158}}, "dielectric_response": {"method": "Perturbation theory in r²SCAN+rVV10 by our DFT code, on one shifted k-point, with the ions' part from the harmonic modes at Γ. One soft mode can dominate that part in a cell.", "known_error": "These weren't checked against measurements, and defect levels in a quenched cell's gap can inflate them. In 99 chalcogenide cells the electronic constant was a median 6% above that of a method in VASP, and the static one 9%. In this cell, the program warned that the k-points may be too few for this response.", "electronic_dielectric_constant": 19.5, "static_dielectric_constant": 29.5, "mean_born_charges_e": {"As": -0.09, "Ge": 1.84, "Te": -1.75}}, "run_times": ["r²SCAN+rVV10 relaxation, perturbation theory with a field and Allen–Feldman sums in our DFT code (103 atoms): 1,179 s on 16 vCPUs (AMD EPYC)."]}